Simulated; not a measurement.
{"formula": "Ti5MnRu4", "space_group": "P4/mmm", "property": "magnetic ground state among collinear orders", "method": {"name": "r²SCAN", "program": "dft", "known_error": "On metals of V to Ni other than oxides and halides in our tests, it told rightly whether a magnet has a net moment or is an antiferromagnet in 82 of 96, made strong magnets' net moments 14% too large on average, and gave moments to 13 of 22 that have no magnetic order. Its competing phases and elements may have used any of our builds. Put on one zero, their energies agreed within 0.13 meV per atom in nine of ten, but about one magnetic run in fifty ended in another state."}, "notes": ["The moments are spins alone, and a site's is that within a sphere whose radius is about 0.4 of its atom's shortest bond.", "A label such as Ti3 counts that element's sites, in the structure's order.", "Moments that are too large can reverse the polarisation's sign, as they do in iron.", "In our tests r²SCAN made most magnetic metals' net moments too large, a few by over half. A weak moment can be several times too large, and even a large one may not be real."], "caution": "Some of these results are doubtful; see the notes after them.", "structure": {"cell": {"a": 3.053, "c": 15.287}, "sites": [["Ti", "1a", 0, 0, 0], ["Ti", "2g", 0, 0, 0.2018], ["Ti", "2g", 0, 0, 0.4027], ["Mn", "1d", 0.5, 0.5, 0.5], ["Ru", "2h", 0.5, 0.5, 0.1004], ["Ru", "2h", 0.5, 0.5, 0.3012]], "relaxed_in": "r²SCAN", "starting_structure": "a calculated one from the Open Quantum Materials Database"}, "values": {"magnetic_order": "ferromagnetic", "kind_of_order_is_decided_in_this_method": false, "net_moment_μB_per_formula_unit": 0.55, "magnetisation_T": 0.045, "site_moments_μB": {"Ti3": -0.41, "Mn": 1.6, "Ru2": 0.07}, "spin_polarisation_at_fermi_level_percent": -37, "list_of_orders": [{"order": "parallel spins", "energy_meV_per_magnetic_atom": 0}, {"order": "spins opposed in none of the Mn–Mn pairs at 3.05 Å and all at 15.29 Å", "energy_meV_per_magnetic_atom": 0.8}, {"order": "spins opposed in 1/4 of the Mn–Mn pairs at 3.05 Å and none at 15.29 Å (0.7 μB on Mn)", "energy_meV_per_magnetic_atom": 48}, {"order": "no moments", "energy_meV_per_magnetic_atom": 60}]}, "ground_state": {"method": "r²SCAN", "program": "dft", "energy_above_hull_meV_per_atom": 5}, "notes_on_the_results": {"notes": ["By their coarse meshes of k-points, the list's energies can be several meV off.", "The polarisation is averaged over about 0.1 eV, and is negative since it favours the minority spin.", "The magnetic order is undecided, since the lowest states are too close to rank with confidence. One of them has a net moment of 1.0 μB per formula unit, and the values are for another. The opposed moments on Ti are too small to count in the order's name, and over 0.5 μB they would make it ferrimagnetic.", "This is the lowest state found from 14 collinear starts. The list's distances and energies, per Mn, are from rougher runs with fewer k-points, on the structure relaxed from parallel spins. With the two compared states relaxed and with the full k-points, the best other state lies 8.4 meV per Mn higher."]}}